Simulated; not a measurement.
{"formula": "Co2GeF8", "space_group": "P-1", "property": "dielectric response", "method": {"name": "r²SCAN+U (U = 2.3 eV on Co) finite displacements for the vibrations and the Born charges, by forces and Berry phases, and HSE06 perturbation theory for the electronic permittivity, at 0 K, in its magnetic order", "program": "dft", "known_error": "In our tests of this method on magnetic insulators in which HSE06 gave a value, most of them with a U, the electronic permittivity was typically 5% from the measured one (12 crystals, whose mean errors reached 10%), and the static one typically 7% (15, many measured at room temperature, whose mean errors reached 21%)."}, "notes": ["Perturbation theory here doesn't take r²SCAN with spin, so the electronic permittivity is HSE06's, on the same structure.", "The indices and the reflectance, at normal incidence, hold well below the gap and above the vibrations, and the polarisability is by Clausius and Mossotti's relation. A single permittivity is a mean over directions, and the single index and the reflectance follow from the mean electronic permittivity. The principal indices are listed lowest first, and the birefringence is their spread.", "Tensors have x along a and y in the plane of a and b, and a Born tensor is that of the atom at its site's listed position, with a row for each direction of the field. An element's sites are numbered in the structure's order.", "The listed frequencies are harmonic, at Γ and transverse, with each degenerate set given once. Stability away from Γ wasn't calculated.", "The remaining notes are on the crystal's structure and ground state.", "The crystal's structure is within 0.1 Å of space group C2/m.", "In our tests on five chlorides and bromides, the gap in r²SCAN with a U was up to 1.5 eV too narrow. We have tested no fluoride, whose gap may be several eV too narrow.", "r²SCAN+U can choose the wrong magnetic order, or give one to a crystal that really has none.", "With a U, an order of the d orbitals can distort a crystal far more than it really does."], "values": {"static_permittivity": 6.29, "electronic_permittivity": 2.3, "ionic_permittivity": 3.99, "refractive_index": 1.52, "principal_refractive_indices": [1.508, 1.518, 1.527], "birefringence": 0.019, "reflectance_below_the_gap": 0.042, "electronic_polarisability_Å3_per_formula_unit": 9.16, "static_permittivity_tensor": [[7.52, -0.32, 0.2], [-0.32, 5.61, -0.64], [0.2, -0.64, 5.75]], "electronic_permittivity_tensor": [[2.3, 0.02, 0.01], [0.02, 2.3, 0], [0.01, 0, 2.31]], "born_charges_e": [{"site": "Co", "mean": 2.31, "tensor": [[2.29, 0.06, 0.06], [-0.01, 2.33, 0], [0, 0, 2.31]]}, {"site": "Ge", "mean": 3.84, "tensor": [[3.52, -0.01, -0.03], [0.24, 3.95, -0.11], [0.18, -0.08, 4.04]]}, {"site": "F1", "mean": -1.04, "tensor": [[-0.79, -0.02, 0.32], [-0.07, -0.79, 0.3], [0.31, 0.23, -1.54]]}, {"site": "F2", "mean": -1.04, "tensor": [[-0.8, 0.29, -0.11], [0.26, -1.31, 0.4], [-0.15, 0.46, -1.01]]}, {"site": "F3", "mean": -1.1, "tensor": [[-1.62, -0.05, -0.05], [0, -0.91, -0.17], [-0.03, -0.17, -0.77]]}, {"site": "F4", "mean": -1.04, "tensor": [[-0.84, -0.28, -0.21], [-0.29, -1.28, -0.48], [-0.23, -0.48, -1.01]]}], "infrared_active_frequencies_cm-1": [93, 180, 185, 202, 241, 268, 311, 320, 326, 334, 359, 415, 586, 596, 614], "permittivity_that_each_adds": [0.68, 0.3, 0.04, 0.6, 0.4, 0.75, 0.23, 0.07, 0.14, 0.02, 0.22, 0.1, 0.17, 0.13, 0.14], "other_optical_frequencies_cm-1": [84, 116, 140, 156, 205, 250, 271, 303, 312, 327, 382, 400, 480, 480, 653], "highest_polar_longitudinal_frequency_cm-1": 690}, "structure": {"cell": {"a": 4.255, "b": 5.566, "c": 5.596, "alpha": 73.04, "beta": 88.71, "gamma": 88.12}, "sites": [["Co", "2i", 0.2553, 0.3744, 0.3792], ["Ge", "1a", 0, 0, 0], ["F", "2i", 0.2205, 0.0938, 0.7097], ["F", "2i", 0.2275, 0.7107, 0.0979], ["F", "2i", 0.2562, 0.6003, 0.604], ["F", "2i", 0.2591, 0.1576, 0.1504]], "relaxed_in": "r²SCAN+U (U = 2.3 eV on Co)", "starting_structure": "a calculated one from the Alexandria database"}, "ground_state": {"method": "r²SCAN+U", "program": "dft", "energy_above_hull_meV_per_atom": 68, "magnetic_order": "antiferromagnetic"}, "notes_on_the_results": {"notes": ["Of the 3.99 that the ions add to the mean permittivity, 0.75 comes from the vibration at 268 cm⁻¹ (kinetic energy 83% F and 15% Co), 0.68 from that at 93 cm⁻¹ (48% Co, 32% F and 20% Ge) and 0.60 from that at 202 cm⁻¹ (74% F and 26% Co). The polar vibrations' mean frequency, weighted by what each adds and taken over inverse squares, is 176 cm⁻¹.", "The lowest optical vibration's kinetic energy is 98% F, and the highest one's 99% F.", "The structure's symmetry forbids piezoelectricity.", "A comparison in PBEsol, with a U of 3.32 eV on Co, on the crystal relaxed again, gave no result. The electrons, or their response, did not reach self-consistency. That relaxation, and any run in PBEsol with phonons or Berry phases, count in this record's times, but not in its values.", "The remaining notes are on the crystal's structure and ground state.", "The crystal's relaxation began in space group C2/m with 11 atoms in the primitive cell, and didn't keep that symmetry."]}, "run_times": {"this_property": ["r²SCAN+U finite-difference Γ-point phonons with their ground state (22 atoms, 36 k-points, spin-polarised): 91 min on 16 vCPUs (Intel Xeon).", "r²SCAN+U single point with Berry-phase polarisation, 34 runs (22 atoms, 4×4×4 k-mesh, spin-polarised): 16 to 77 s each on 16 vCPUs, summing to 29 min.", "HSE06 single point (22 atoms, 12 k-points, spin-polarised): 6.7 min on 16 vCPUs (Intel Xeon).", "HSE06 DFPT permittivity and Born charges with their ground state (22 atoms, 12 k-points, further k-points of its own for the field's response, spin-polarised): 11 min on 16 vCPUs (Intel Xeon).", "PBEsol+U single point, 4 runs (22 atoms, spin-polarised): from 14 s (24 k-points, light settings) to 35 s (36 k-points) on 4 vCPUs (Intel Xeon), summing to 97 s.", "PBEsol+U single point (22 atoms, 175 k-points, spin-polarised): 38 s on 16 vCPUs (Intel Xeon).", "PBEsol+U search for the lowest filling of the orbitals, 2 runs (22 atoms, 12 k-points, spin-polarised, light settings): 16 s to 2.7 min each on 4 vCPUs (Intel Xeon).", "PBEsol+U relaxation (22 atoms, 36 k-points, spin-polarised, 7 steps): 25 s on 16 vCPUs (Intel Xeon).", "PBEsol+U single point with band energies, 2 runs (22 atoms, 175 k-points, spin-polarised): 24 s (bands at 156 k-points) and 34 s (bands at 51 k-points) on 16 vCPUs.", "PBEsol+U DFPT Γ-point phonons, permittivity and Born charges with their ground state, with its SCF unconverged, 2 runs (22 atoms, 36 k-points, spin-polarised): 72 min to 1.8 h each on 16 vCPUs (Intel Xeon).", "Together these used 85 vCPU-hours."]}}